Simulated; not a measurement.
{"formula": "LaBO3", "space_group": "P2_1/m", "property": "surface energy and band edges", "of": {"face": "(1 0 -1)", "termination": "2 O, with B at 0.29 Å beneath it as cut"}, "method": {"name": "r²SCAN on a slab, with HSE06 for the band edges that are marked so", "program": "dft", "known_error": "In our tests on ten faces, ionisation energies were on average 0.4 eV off in HSE06 and 0.8 in r²SCAN, and up to 1.1 and 1.7 too low (MgO), and seven faces' affinities 0.3 and 0.4 eV off on average, and up to 0.9 and 1.2; the surface energy is untested."}, "notes": ["The cut breaks 12.2 La–O (2.47 Å) bonds per nm², for the two new faces together.", "The slab is bare and stoichiometric. A learned potential (PET-OMat) chose its cut and starting positions, from which r²SCAN relaxed it, with its middle held. A reconstruction may have been missed.", "The remaining notes are on the crystal's structure and ground state.", "A real form can lie above another if it is made at high pressure or temperature. DFT can also misrank two forms, as r²SCAN puts rutile above anatase, and hcp Co above bcc.", "The gap in r²SCAN is typically 20 to 30% too narrow, by our tests."], "values": {"surface_energy_J_per_m2": 0.79, "ionisation_energy_eV": 6.15, "electron_affinity_eV": 1.41, "ionisation_energy_hse06_eV": 6.93, "electron_affinity_hse06_eV": 0.68, "gap_at_face_eV": 4.74, "tensile_surface_stress_averaged_over_directions_N_per_m": 0.2, "outer_atoms_move_out_from_slab_middle_A": {"O": -0.18}}, "structure": {"cell": {"a": 4.187, "b": 5.09, "c": 6.339, "beta": 107.86}, "sites": [["La", "2e", 0.1199, 0.25, 0.2756], ["B", "2e", 0.4973, 0.25, 0.753], ["O", "2e", 0.8263, 0.25, 0.8837], ["O", "4f", 0.3421, 0.0173, 0.6721]], "relaxed_in": "r²SCAN", "starting_structure": "a measured one from the Crystallography Open Database", "slab": {"atoms": 50, "thickness_A": 19.6, "surface_cell": {"a": 5.09, "b": 6.44, "gamma": 90.0}}}, "ground_state": {"method": "r²SCAN", "program": "dft", "energy_above_hull_meV_per_atom": 16, "magnetic_order": "none"}, "notes_on_the_results": {"notes": ["The remaining notes are on the crystal's structure and ground state.", "The crystal lies 16 meV per atom above another structure of this formula, a measured one (COD 2208746) in space group Pnma."]}, "run_times": {"this_property": ["The learned potential PET-OMat, first guess at the structure, which DFT may not use (10 atoms): 8 s on 4 vCPUs (Intel Xeon).", "The learned potential PET-OMat, screening and relaxations of candidate slabs, 3 runs (at most 128 atoms): from 95 s (1 face) to 6.9 min (13 faces) on 16 vCPUs, summing to 10 min.", "r²SCAN relaxation in a fixed cell, 6 runs (cell with vacuum): from 65 s (30 atoms, 16 k-points, 6 steps) to 2.9 min (60 atoms, 9 k-points, 5 steps) on 16 vCPUs, summing to 11 min.", "r²SCAN single point, 8 runs: from 7 s (10 atoms, 80 k-points) to 40 s (30 atoms, 16 k-points, cell with vacuum) on 4 vCPUs, summing to 2.4 min.", "r²SCAN single point, 4 runs (cell with vacuum): from 11 s (40 atoms, 20 k-points) to 55 s (60 atoms, 16 k-points) on 16 vCPUs, summing to 2.1 min.", "r²SCAN single point with band energies, 3 runs (cell with vacuum): from 52 s (40 atoms, 20 k-points, bands at 33 k-points) to 1.8 min (60 atoms, 16 k-points, bands at 20 k-points) on 16 vCPUs, summing to 3.7 min.", "r²SCAN single point with band energies, 2 runs (10 atoms, bands at 1 k-point): 5 s (40 k-points) and 6 s (60 k-points) on 4 vCPUs (Intel Xeon).", "HSE06 single point with band energies (10 atoms, 40 k-points, bands at 3 k-points): 34 s on 16 vCPUs (Intel Xeon).", "HSE06 single point, 3 runs (cell with vacuum): from 2.9 min (30 atoms, 9 k-points) to 7.2 min (40 atoms, 4 k-points) on 16 vCPUs (AMD EPYC), summing to 16 min.", "Together these used 12 vCPU-hours.", "These runs were for 3 cuts of its faces together."]}}